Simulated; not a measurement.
{"formula": "SrRu2Ge3", "space_group": "Cmcm", "property": "plasma frequency and Fermi velocity", "method": {"name": "r²SCAN", "program": "The DFT code and BoltzTraP2 26.3.1", "known_error": "In our tests on 28 metals, its plasma frequencies missed the measured ones by 13% in the median and were mostly too high, most of all in the magnets Fe and FeSn, at 1.7 and 2.6 times the measured."}, "notes": ["BoltzTraP2 interpolated the bands from 406 irreducible k-points. The sums over the Fermi surface are at 300 K, without spin–orbit coupling. The plasma frequency is Drude's, unscreened. All electrons are taken to have one mean free path λ, which isn't calculated. Correlations that make electrons heavier are left out."], "values": {"plasma_frequency_eV": 3.72, "rms_fermi_velocity_1e5_m_per_s": 4.79, "resistivity_times_mean_free_path_1e-16_ohm_m2": 18.0, "lowest_plasma_frequency_eV": 3.55, "highest_plasma_frequency_eV": 3.86, "resistivity_times_mean_free_path_along_best_axis_1e-16_ohm_m2": 16.2, "resistivity_times_mean_free_path_along_worst_axis_1e-16_ohm_m2": 20.0}, "structure": {"cell": {"a": 10.184, "b": 7.596, "c": 5.727}, "sites": [["Sr", "4c", 0, 0.1578, 0.25], ["Ru", "8e", 0.3064, 0, 0], ["Ge", "4c", 0, 0.5698, 0.25], ["Ge", "8g", 0.1887, 0.7901, 0.25]], "relaxed_in": "r²SCAN", "starting_structure": "a calculated one from the Alexandria database"}, "ground_state": {"method": "r²SCAN", "program": "dft", "energy_above_hull_meV_per_atom": 108, "magnetic_order": "none"}, "notes_on_the_results": {"notes": ["The plasma frequency is 3.86 eV along c, 3.74 along b and 3.55 along a, with a root mean square of 3.72. On their own k-mesh, these sums have 0.43 states per eV and atom at the Fermi level.", "The resistivity times λ is 16.2 × 10⁻¹⁶ Ω m² along c, 18.2 along b and 20.0 along a, with a harmonic mean of 18.0."]}, "run_times": {"this_property": ["r²SCAN single point with band energies, 5 runs (12 atoms, 192 k-points): from 17 s (bands at 64 k-points) to 28 s (bands at 406 k-points) on 16 vCPUs, summing to 1.8 min.", "BoltzTraP2, band interpolation and Boltzmann transport, 3 runs (12 atoms): from 3 s (6 bands, 64 irreducible k-points) to 4 s (7 bands, 406 irreducible k-points) on 4 vCPUs, summing to 10 s.", "Together these used 30 vCPU-minutes."]}}